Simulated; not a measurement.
{"formula": "BaMg2OsH8", "space_group": "P4_2/mmc", "property": "elastic stiffness", "method": {"name": "r²SCAN, from the stresses under small strains with the atoms relaxed, at 0 K", "program": "dft", "known_error": "In our tests of r²SCAN on semiconductors and insulators without moments, the bulk modulus was typically 6% from the measured one (167 crystals), and the shear modulus 4%, mostly too high (57)."}, "notes": ["The values leave out spin–orbit coupling.", "The remaining notes are on the crystal's structure and ground state.", "The gap in r²SCAN is typically 20 to 30% too narrow, by our tests."], "caution": "Some of these results are doubtful; see the notes after them.", "values": {"bulk_modulus_GPa": null, "shear_modulus_GPa": null, "young_modulus_GPa": null, "poisson_ratio": null, "elastically_stable": null, "elastic_constants_GPa": null, "density_g_per_cm3": 4.79}, "structure": {"cell": {"a": 4.964, "c": 10.809}, "sites": [["Ba", "2c", 0, 0.5, 0], ["Mg", "4i", 0, 0.5, 0.3604], ["Os", "2e", 0, 0, 0.25], ["H", "4g", 0, 0, 0.0936], ["H", "4k", 0.2498, 0.5, 0.5], ["H", "8n", 0.2436, 0.2436, 0.25]], "relaxed_in": "r²SCAN", "starting_structure": "a measured one from the Crystallography Open Database"}, "ground_state": {"method": "r²SCAN", "program": "dft", "energy_above_hull_meV_per_atom": 0, "magnetic_order": "none"}, "notes_on_the_results": {"notes": ["A strain of about 1% moves atoms by up to 0.20 Å, too far for the stresses to be taken as linear in it, so there are no reliable elastic constants. The crystal is very soft along that motion, or unstable. Atoms of the site H1, counting that element's sites in the structure's order, move furthest, one of them roughly along a, under the strain ε₂ = −1%, ε₅ = +1.5% (x along a and y in the plane of a and b).", "A linear fit to the stresses all the same gives, in GPa, C₁₁ = 122, C₁₂ = 24.7, C₁₃ = 24.4, C₃₃ = 120, C₄₄ = −12.1, C₆₆ = 33.2 (atoms relaxed under strains of about 1%, x along a and y in the plane of a and b). By those the crystal would be mechanically unstable. These numbers may be far off, and don't count as results."]}, "run_times": {"this_property": ["r²SCAN relaxation in a fixed cell for the elastic constants, 4 runs (24 atoms, 64 k-points): from 9 s (4 steps) to 19 s (6 steps) on 16 vCPUs (AMD EPYC), summing to 56 s."]}}